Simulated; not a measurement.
{"formula": "Ca2Ge3", "space_group": "Cmcm", "property": "orbital make-up of the electronic states", "method": {"name": "r²SCAN, with Löwdin's projections of the states", "program": "our DFT code", "known_error": "In our tests on 61 crystals, our DFT code and VASP agreed within 0.05 eV on a centre and 1 point on a share nine times in ten, but another choice of orbitals often changes a share by 10 to 60% of itself, and typically moves a centre by 0.1 eV, or by 0.3 for an early metal's d and 0.7 for a metal's p."}, "notes": ["Our DFT code projects the states on free atoms' orbitals, made orthogonal by Löwdin's method, and our own script averages over energy, so counts and shares are approximate.", "A shell's centre is the mean energy of the middle 80% of its filled states, over all its element's atoms, and its marks are the means around their 10% and 90% points. Its count includes its share of the bonds, so a formally empty shell has one too.", "Energies are from the Fermi level, and states are counted down to −17 eV. A shell may have gaps between its marks, so its centre is a mean and needn't be a level. Weight in a distant band can pull a mark far out, and the centre too.", "Densities of states are of both spins, and are converged to about 5%, except beside narrow peaks and in dips. Those at the Fermi level are averaged over about 0.1 eV, so beside a steep edge they take in its tail.", "The rest of the states lies in shells that aren't named, such as most elements' outer s, or in no orbital, as between the atoms. Most metals' empty p shells aren't projected on, so their neighbours' counts and shares take in part of that weight.", "The empty d shell of Ca is projected on for the shares, and not for the counts.", "The d shell of Ca is wide enough to take in part of the neighbours' states, so its weight at the Fermi level can be too high."], "structure": {"cell": {"a": 4.436, "b": 27.255, "c": 3.984}, "sites": [["Ca", "4c", 0, 0.0763, 0.25], ["Ca", "4c", 0, 0.7968, 0.25], ["Ge", "4c", 0, 0.3753, 0.25], ["Ge", "4c", 0, 0.4726, 0.25], ["Ge", "4c", 0, 0.6827, 0.25]], "relaxed_in": "r²SCAN", "starting_structure": "a calculated one from the Alexandria database"}, "values": {"filled_shells": {"Ge 4s": {"electrons_per_atom": 1.5, "centre_eV": -8.56, "lower_mark_eV": -11.2, "upper_mark_eV": -3.1}, "Ge 4p": {"electrons_per_atom": 3.3, "centre_eV": -2.9, "lower_mark_eV": -7.4, "upper_mark_eV": -0.8}}, "states_at_the_fermi_level_per_eV_per_atom": 0.34, "mean_states_per_eV_per_atom_in_ranges_from_the_fermi_level": {"−1.5 to 0 eV": 0.38, "−0.3 to 0 eV": 0.38, "0 to 0.3 eV": 0.31, "0 to 1.5 eV": 0.44}, "shares_at_the_fermi_level_percent": {"Ge 4p": 52, "Ca 3d": 30, "Ge 4s": 13, "the rest": 5}, "states_at_the_fermi_level_per_eV_per_atom_of_its_element": {"Ca 3d": 0.25, "Ge 4s": 0.072, "Ge 4p": 0.3}}, "ground_state": {"method": "r²SCAN", "program": "our DFT code", "energy_above_hull_meV_per_atom": 89, "magnetic_order": "none"}, "notes_on_the_results": {"notes": ["Within 1.5 eV of the Fermi level the density of states, per eV and atom and averaged over about 0.1 eV, is highest (0.55) at +1.10 eV. Within 1.5 eV of the Fermi level it is lowest (0.30) at +0.15 eV."]}, "run_times": {"this_property": ["Our DFT code, r²SCAN single point with density of states, 2 runs (10 atoms, 576 k-points, 3,825-point k-mesh for the density of states): 34 to 40 s each on 16 vCPUs (AMD EPYC).", "Of these, the runs added for the analysis of the shells (methods run: r²SCAN) used 9.1 vCPU-minutes.", "Of these, the runs added for the analysis of the Fermi level (methods run: r²SCAN) used 11 vCPU-minutes.", "A calculation may also rest on runs that weren't added for it."]}}